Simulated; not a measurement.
{"material": "amorphous Dy₀.₇Ga₀.₃O₀.₉₁N₀.₃₉ on GaN", "family": "amorphous insulators on GaN and silicon carbide", "design": {"channel": "GaN", "host": "Dy", "guest": "Ga", "share": 0.3, "nitrogen": 0.3}, "what": "one cell of amorphous Dy₀.₇Ga₀.₃O₀.₉₁N₀.₃₉", "formula": "Dy32Ga14N18O42", "method": "Quenched from the melt with the learned potential PET-MAD, which also gave the vibrations, and relaxed with its cell in r²SCAN (our DFT code). The gap with vibrations is from one snapshot, so its difference from the gap at rest is noisy. A gap is at Γ. It passes over one filled level for every 20 anions, and up to as many empty ones that are spread over fewer than ten atoms. The optical permittivity is from r²SCAN in VASP.", "check_against_measurements": {"summary": "Barriers for holes were compared with 18 photoemission values from three groups, mostly of simple oxides on GaN. A change of insulator within one group's values was 0.63 eV off, against 1.03 eV for predicting no change, but among the metal oxides alone it was hardly better than predicting no change. Barriers for electrons failed the same check (1.6 eV off, no better than no change), and oxynitrides, the interface's own dipole and the other properties are unchecked.", "properties": {"barrier for holes": {"bar": "missed, with an error in a change of 0.63 eV, where 0.5 was allowed and predicting no change gives 1.03", "least_change_taken_as_resolved": "0.65 eV"}}, "failed": {"barrier for electrons": "an error in a change of 1.63 eV, against a bar of 0.50 and 1.60 for predicting no change"}}, "known_limit": "Against 12 measured cases on GaN and SiC, ten of this method's conduction edges were within about 0.8 eV, as often high as low. MgO's was about 3 eV too low, and that of an oxide of Al and Ti 1.5 eV too high. So a change in the barrier for electrons between insulators was no better than predicting none. Where our DFT code holds a lanthanide's 4f shell in the core, it uses pslibrary's PAW files with an added f projector. That projector was set by agreement with VASP, so a repeat in VASP isn't wholly independent.", "caveats": ["The learned potential treated Dy as Y. DFT has Dy with its 4f shell in the core, so the edges leave out any 4f levels.", "By our own rule, a cell is partly crystallised if its cations' strongest Bragg peak is over half a perfect crystal's. Glassy ones have 0.15 to 0.4 of it, and some lie between.", "The hybrid's gaps of these glasses can miss those of real films by about 2 eV either way. Silica's is 9.9 eV against a measured 8.9 (Afanas'ev and Stesmans, 2000), and MgO's barriers on GaN are 2.3 eV for holes and 0.1 for electrons, against a measured 1.2 and 2.8 (Supardan and colleagues, 2019)."], "quench_ps": 14.4, "partly_crystallised": false, "density_g_cm3": 7.487, "optical_permittivity_zz": 4.327, "gap_ev": {"r2scan": 2.615, "hse06": 3.443, "dielectric_dependent_pbe0": 4.016, "dielectric_dependent_pbe0_with_vibrations": 3.87}, "cations": {"Dy": {"anions_around": 5.812, "median_bond_angstrom": 2.309}, "Ga": {"anions_around": 4.143, "median_bond_angstrom": 1.921}}, "largest_force_left_ev_angstrom": 0.028, "structure_from_learned_potential": {"lattice_angstrom": [[11.719, 0.0, 0.0], [0.0, 11.719, 0.0], [0.0, 0.0, 11.719]], "sites_fractional": [["Dy", 0.7678, 0.6637, 0.6012], ["Dy", 0.9707, 0.5897, 0.3368], ["Dy", 0.8353, 0.7572, 0.8625], ["Ga", 0.2373, 0.6038, 0.6758], ["N", 0.8757, 0.1677, 0.7851], ["Ga", 0.8396, 0.5341, 0.0413], ["Ga", 0.248, 0.5243, 0.4429], ["Dy", 0.2581, 0.3476, 0.6794], ["N", 0.5747, 0.1088, 0.3379], ["O", 0.6371, 0.2029, 0.1071], ["O", 0.0984, 0.4654, 0.4149], ["Ga", 0.3635, 0.9786, 0.6314], ["N", 0.9779, 0.65, 0.9598], ["Ga", 0.5, 0.8451, 0.1778], ["N", 0.3572, 0.9847, 0.7921], ["O", 0.0316, 0.9708, 0.7481], ["O", 0.336, 0.3906, 0.4988], ["O", 0.6388, 0.5659, 0.4795], ["O", 0.0565, 0.4194, 0.9088], ["Dy", 0.0217, 0.2396, 0.915], ["Ga", 0.1289, 0.711, 0.9488], ["Dy", 0.176, 0.0197, 0.3894], ["N", 0.1469, 0.2145, 0.7543], ["N", 0.9023, 0.9037, 0.9732], ["O", 0.0137, 0.9985, 0.502], ["Ga", 0.0444, 0.9453, 0.9061], ["Dy", 0.6522, 0.7026, 0.3398], ["Dy", 0.8962, 0.8716, 0.4078], ["O", 0.5036, 0.8314, 0.3401], ["Dy", 0.6013, 0.3947, 0.1438], ["Dy", 0.5921, 0.9739, 0.4772], ["N", 0.9015, 0.3138, 0.5639], ["N", 0.1799, 0.8615, 0.9587], ["N", 0.3311, 0.624, 0.5495], ["N", 0.4347, 0.7658, 0.8446], ["O", 0.1224, 0.0741, 0.2138], ["Dy", 0.0917, 0.4947, 0.0803], ["O", 0.1069, 0.0794, 0.9746], ["O", 0.8776, 0.1826, 0.0253], ["Dy", 0.0064, 0.5461, 0.7959], ["Dy", 0.4836, 0.5089, 0.5864], ["O", 0.8229, 0.5715, 0.7616], ["O", 0.4517, 0.7082, 0.0938], ["O", 0.2372, 0.6074, 0.0141], ["Dy", 0.2441, 0.9729, 0.1048], ["Dy", 0.386, 0.5966, 0.9065], ["O", 0.0592, 0.6907, 0.1914], ["Dy", 0.8766, 0.3157, 0.1621], ["O", 0.5936, 0.6181, 0.7052], ["N", 0.1194, 0.4871, 0.6523], ["Dy", 0.216, 0.252, 0.1944], ["O", 0.5781, 0.5654, 0.2196], ["O", 0.8334, 0.7109, 0.3114], ["O", 0.8768, 0.5398, 0.5004], ["O", 0.0542, 0.76, 0.4277], ["Dy", 0.7356, 0.4, 0.4645], ["Dy", 0.8878, 0.7642, 0.1289], ["O", 0.5734, 0.3339, 0.5433], ["Ga", 0.5339, 0.7668, 0.7205], ["O", 0.451, 0.0956, 0.5598], ["N", 0.9164, 0.5041, 0.1766], ["Ga", 0.16, 0.7441, 0.295], ["Ga", 0.8244, 0.287, 0.6976], ["Dy", 0.4434, 0.2444, 0.417], ["O", 0.3993, 0.2514, 0.7695], ["Dy", 0.9566, 0.0493, 0.1279], ["Dy", 0.018, 0.1314, 0.6493], ["N", 0.2778, 0.6375, 0.3252], ["Ga", 0.7018, 0.1706, 0.2729], ["O", 0.2394, 0.4321, 0.1725], ["O", 0.6541, 0.7937, 0.1662], ["O", 0.0548, 0.3, 0.111], ["Dy", 0.5559, 0.1937, 0.6881], ["O", 0.6922, 0.0702, 0.6042], ["Dy", 0.4757, 0.1332, 0.167], ["Dy", 0.3688, 0.557, 0.1865], ["O", 0.8904, 0.7911, 0.6696], ["Dy", 0.5176, 0.934, 0.9057], ["N", 0.2477, 0.9186, 0.5417], ["Dy", 0.3541, 0.7845, 0.4493], ["O", 0.485, 0.8523, 0.5933], ["N", 0.1736, 0.7181, 0.771], ["O", 0.5234, 0.5022, 0.9911], ["Dy", 0.6737, 0.5011, 0.8602], ["O", 0.3, 0.1543, 0.3402], ["O", 0.6853, 0.3292, 0.7651], ["Dy", 0.7758, 0.9964, 0.7426], ["O", 0.7208, 0.8254, 0.4794], ["O", 0.3533, 0.5002, 0.7487], ["O", 0.6646, 0.8433, 0.7882], ["N", 0.4455, 0.9609, 0.0862], ["Ga", 0.0066, 0.4398, 0.5473], ["O", 0.627, 0.0814, 0.8399], ["N", 0.758, 0.3966, 0.0059], ["Dy", 0.2826, 0.1422, 0.8676], ["O", 0.3127, 0.1588, 0.0633], ["O", 0.8526, 0.1466, 0.2575], ["Dy", 0.7277, 0.2147, 0.9353], ["O", 0.453, 0.3215, 0.2332], ["O", 0.2426, 0.8781, 0.2817], ["N", 0.7364, 0.6513, 0.9928], ["Ga", 0.6049, 0.6578, 0.084], ["O", 0.9248, 0.9076, 0.2364], ["Ga", 0.2861, 0.8382, 0.8303], ["Dy", 0.081, 0.8417, 0.6213], ["O", 0.7212, 0.3382, 0.2912]]}, "structure_after_r2scan": {"lattice_angstrom": [[11.283, -0.112, 0.003], [-0.112, 11.989, 0.188], [0.003, 0.188, 11.646]], "sites_fractional": [["Dy", 0.7831, 0.6403, 0.5939], ["Dy", 0.9947, 0.5876, 0.3232], ["Dy", 0.8363, 0.762, 0.861], ["Ga", 0.2699, 0.6192, 0.6626], ["N", 0.8657, 0.1983, 0.79], ["Ga", 0.8567, 0.547, 0.0365], ["Ga", 0.234, 0.5144, 0.4635], ["Dy", 0.2439, 0.3601, 0.7031], ["N", 0.5844, 0.0988, 0.3473], ["O", 0.6389, 0.2064, 0.1126], ["O", 0.0964, 0.4343, 0.395], ["Ga", 0.3638, 0.9735, 0.6339], ["N", 0.982, 0.6359, 0.9464], ["Ga", 0.497, 0.8348, 0.1771], ["N", 0.3522, 0.9779, 0.7953], ["O", 0.9865, 0.9683, 0.7435], ["O", 0.3391, 0.3854, 0.5166], ["O", 0.6459, 0.549, 0.4835], ["O", 0.1121, 0.42, 0.863], ["Dy", 0.0266, 0.2426, 0.9032], ["Ga", 0.1015, 0.7252, 0.0158], ["Dy", 0.1649, 0.0201, 0.3927], ["N", 0.139, 0.2034, 0.7415], ["N", 0.8868, 0.9072, 0.9693], ["O", 0.9985, 0.0024, 0.5008], ["Ga", 0.0361, 0.9474, 0.9009], ["Dy", 0.6481, 0.6885, 0.3484], ["Dy", 0.8839, 0.8743, 0.4026], ["O", 0.5005, 0.8118, 0.3374], ["Dy", 0.5824, 0.3891, 0.1497], ["Dy", 0.6062, 0.9742, 0.4979], ["N", 0.8981, 0.3128, 0.5667], ["N", 0.1692, 0.8582, 0.9524], ["N", 0.3643, 0.617, 0.5305], ["N", 0.437, 0.7607, 0.8453], ["O", 0.1207, 0.0653, 0.2096], ["Dy", 0.1116, 0.4731, 0.0465], ["O", 0.1015, 0.0776, 0.9648], ["O", 0.8772, 0.1903, 0.0252], ["Dy", 0.0302, 0.5739, 0.769], ["Dy", 0.4932, 0.4906, 0.5948], ["O", 0.8422, 0.4983, 0.7389], ["O", 0.4459, 0.7044, 0.0933], ["O", 0.2287, 0.6265, 0.0437], ["Dy", 0.241, 0.9725, 0.0994], ["Dy", 0.3743, 0.6025, 0.9185], ["O", 0.0485, 0.7598, 0.169], ["Dy", 0.8827, 0.3254, 0.1576], ["O", 0.6196, 0.6266, 0.7094], ["N", 0.1368, 0.5081, 0.611], ["Dy", 0.2315, 0.2507, 0.1946], ["O", 0.5643, 0.556, 0.2265], ["O", 0.838, 0.7062, 0.3115], ["O", 0.8876, 0.5321, 0.4791], ["O", 0.051, 0.7883, 0.425], ["Dy", 0.7424, 0.391, 0.4583], ["Dy", 0.8455, 0.786, 0.1338], ["O", 0.5804, 0.3214, 0.5416], ["Ga", 0.5455, 0.7656, 0.7227], ["O", 0.4599, 0.0891, 0.5662], ["N", 0.95, 0.5055, 0.1651], ["Ga", 0.1495, 0.7697, 0.2938], ["Ga", 0.829, 0.3371, 0.7138], ["Dy", 0.4347, 0.2358, 0.4299], ["O", 0.3974, 0.253, 0.7657], ["Dy", 0.9481, 0.0576, 0.1289], ["Dy", 0.9906, 0.1452, 0.6345], ["N", 0.2209, 0.6336, 0.3312], ["Ga", 0.7108, 0.1735, 0.282], ["O", 0.2718, 0.4261, 0.1414], ["O", 0.6516, 0.7769, 0.1691], ["O", 0.0693, 0.2973, 0.0923], ["Dy", 0.5634, 0.1937, 0.6923], ["O", 0.7081, 0.0631, 0.6203], ["Dy", 0.4876, 0.1162, 0.1727], ["Dy", 0.3456, 0.5766, 0.1998], ["O", 0.9229, 0.7254, 0.6898], ["Dy", 0.5158, 0.9298, 0.9057], ["N", 0.2455, 0.919, 0.5416], ["Dy", 0.3499, 0.7864, 0.451], ["O", 0.4851, 0.8521, 0.5973], ["N", 0.1844, 0.7216, 0.7439], ["O", 0.5214, 0.5081, 0.9945], ["Dy", 0.6703, 0.5024, 0.8647], ["O", 0.268, 0.1688, 0.3683], ["O", 0.6643, 0.3407, 0.774], ["Dy", 0.7841, 0.0172, 0.7825], ["O", 0.7243, 0.8057, 0.4921], ["O", 0.3646, 0.5116, 0.7549], ["O", 0.6715, 0.8538, 0.7929], ["N", 0.4483, 0.9522, 0.0865], ["Ga", 0.0092, 0.4297, 0.5318], ["O", 0.6196, 0.0886, 0.8564], ["N", 0.7614, 0.4072, 0.0128], ["Dy", 0.2826, 0.1353, 0.8597], ["O", 0.3175, 0.1479, 0.0645], ["O", 0.8686, 0.1651, 0.2626], ["Dy", 0.7209, 0.2326, 0.9388], ["O", 0.4422, 0.2869, 0.2414], ["O", 0.2557, 0.8867, 0.283], ["N", 0.7364, 0.6543, 0.9926], ["Ga", 0.5984, 0.6431, 0.0839], ["O", 0.8578, 0.9314, 0.2342], ["Ga", 0.2789, 0.8282, 0.8283], ["Dy", 0.0739, 0.849, 0.6202], ["O", 0.7188, 0.3393, 0.2846]]}, "run_times": ["r²SCAN and HSE06 on the channel's crystal in our DFT code (4 atoms): 11 s on 16 vCPUs (Intel Xeon).", "melt, quench and vibrations of the glass with PET-MAD, 6 runs (106 atoms): 939 to 1,050 s each on 4 vCPUs (Intel Xeon).", "r²SCAN relaxation of the glass in our DFT code, 6 runs (106 atoms): 121 to 593 s each on 16 vCPUs (AMD EPYC, Intel Xeon).", "levels of the glass in our DFT code, once with HSE06 and twice with dielectric-dependent PBE0, 6 runs (106 atoms): 275 to 539 s each on 16 vCPUs (AMD EPYC).", "melt and quench of the insulator on the channel with PET-MAD, 10 runs (291 atoms): 633 to 2,112 s each on 16 vCPUs (AMD EPYC, Intel Xeon).", "r²SCAN relaxation of the stack in our DFT code, 10 runs (381 atoms): 438 to 1,362 s each on 16 vCPUs (AMD EPYC, Intel Xeon)."]}